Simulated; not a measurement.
{"formula": "Pd3Au2Sn2", "space_group": "C2/m", "property": "orbital make-up of the electronic states", "method": {"name": "r²SCAN, with Löwdin's projections of the states", "program": "our DFT code", "known_error": "In our tests on 61 crystals, our DFT code and VASP agreed within 0.05 eV on a centre and 1 point on a share nine times in ten, but another choice of orbitals often changes a share by 10 to 60% of itself, and typically moves a centre by 0.1 eV, or by 0.3 for an early metal's d and 0.7 for a metal's p."}, "notes": ["Our DFT code projects the states on free atoms' orbitals, made orthogonal by Löwdin's method, and our own script averages over energy, so counts and shares are approximate.", "A shell's centre is the mean energy of the middle 80% of its filled states, over all its element's atoms, and its marks are the means around their 10% and 90% points. Its count includes its share of the bonds, so a formally empty shell has one too.", "Energies are from the Fermi level, and states are counted down to −12 eV, or −17 for Sn 5s and Sn 5p. A shell may have gaps between its marks, so its centre is a mean and needn't be a level. Weight in a distant band can pull a mark far out, and the centre too.", "Densities of states are of both spins, and are converged to about 5%, except beside narrow peaks and in dips. Those at the Fermi level are averaged over about 0.1 eV, so beside a steep edge they take in its tail.", "The rest of the states lies in shells that aren't named, such as most elements' outer s, or in no orbital, as between the atoms. Most metals' empty p shells aren't projected on, so their neighbours' counts and shares take in part of that weight.", "These states are calculated without spin–orbit coupling, which would split Au 5d and Sn 5p."], "values": {"filled_shells": {"Pd 4d": {"electrons_per_atom": 9.4, "centre_eV": -3.06, "lower_mark_eV": -5.2, "upper_mark_eV": -1.5}, "Au 5d": {"electrons_per_atom": 9.7, "centre_eV": -4.71, "lower_mark_eV": -6.1, "upper_mark_eV": -2.6}, "Sn 5s": {"electrons_per_atom": 1.5, "centre_eV": -7.83, "lower_mark_eV": -9.9, "upper_mark_eV": -1.5}, "Sn 5p": {"electrons_per_atom": 2.6, "centre_eV": -4.1, "lower_mark_eV": -6.8, "upper_mark_eV": -0.7}}, "states_at_the_fermi_level_per_eV_per_atom": 0.35, "mean_states_per_eV_per_atom_in_ranges_from_the_fermi_level": {"−1.5 to 0 eV": 0.49, "−0.3 to 0 eV": 0.32, "0 to 0.3 eV": 0.35, "0 to 1.5 eV": 0.33}, "shares_at_the_fermi_level_percent": {"Sn 5p": 33, "Pd 4d": 31, "Sn 5s": 10, "Au 5d": 8, "the rest": 18}, "states_at_the_fermi_level_per_eV_per_atom_of_its_element": {"Pd 4d": 0.25, "Au 5d": 0.096, "Sn 5s": 0.12, "Sn 5p": 0.41}}, "structure": {"cell": {"a": 8.898, "b": 4.14, "c": 6.762, "beta": 100.1}, "sites": [["Pd", "2a", 0, 0, 0], ["Pd", "4i", 0.279, 0, 0.8427], ["Au", "4i", 0.1378, 0, 0.4172], ["Sn", "4i", 0.4188, 0, 0.2395]], "relaxed_in": "r²SCAN", "starting_structure": "a calculated one from the Alexandria database"}, "ground_state": {"method": "r²SCAN", "program": "our DFT code", "energy_above_hull_meV_per_atom": 67, "magnetic_order": "none"}, "notes_on_the_results": {"notes": ["Within 1.5 eV of the Fermi level the density of states, per eV and atom and averaged over about 0.1 eV, is highest (0.82) at the lower end of that range. Within 1.5 eV of the Fermi level it is lowest (0.28) at the upper end of that range."]}, "run_times": {"this_property": ["Our DFT code, r²SCAN single point with density of states (7 atoms, 600 k-points, 3,240-point k-mesh for the density of states): 37 s on 16 vCPUs (AMD EPYC)."]}}